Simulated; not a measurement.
{"formula": "YRhCuAu", "space_group": "Pmmm", "property": "optical response and colour of a metal", "method": {"name": "r²SCAN", "program": "dft", "known_error": "In our tests on 21 metals, its reflectance near 633 nm missed the measured one by 4 percentage points in the median, but by 19 to 28 in copper, TiN and AuAl₂, and in an earlier test by 38 in VN."}, "notes": ["The spectrum is that of independent particles, without local fields or spin–orbit coupling. The free electrons' damping isn't calculated, but taken as 0.1 eV. The transitions between bands are smeared by 0.1 eV, and their lifetimes, which would smooth peaks and dips, are left out.", "A reflectance is a flat surface's at normal incidence, and the colour is that of its mirror reflection in daylight. They and ε are means over polarisations. The film is free-standing and has that mean ε, and the sunlight is AM1.5G. The sphere is far smaller than the wavelength, and a value for a range is a mean over photon energy.", "r²SCAN puts the filled d bands of Cu and Au too high, so any transitions from them begin too low, in a true metal by some tenths of an eV.", "The lowest plasmon is taken as the first energy at which ε₁ rises through zero with an ε₂ under 2, or under 5 if that zero is sharp. The strongest peak of energy loss can lie far higher. Over 8 eV ε₁ often grazes zero, so the plasmon can be many eV wide, and another zero could have counted. Its energy hasn't been tested against measurement."], "structure": {"cell": {"a": 3.937, "b": 3.961, "c": 4.333}, "sites": [["Y", "1a", 0, 0, 0], ["Rh", "1f", 0.5, 0.5, 0], ["Cu", "1g", 0, 0.5, 0.5], ["Au", "1d", 0.5, 0, 0.5]], "relaxed_in": "r²SCAN", "starting_structure": "a calculated one from the Alexandria database"}, "values": {"unscreened_plasma_energy_of_free_electrons_eV": 3.47, "least_unscreened_plasma_energy_over_polarisations_eV": 3.37, "polarisation_of_plasmon_and_onset": "none, as they are those of the mean ε", "lowest_plasmon_eV": 12.68, "interband_onset_eV": null, "reflectance_percent": {"450 nm": 58, "550 nm": 59, "633 nm": 59, "650 nm": 59}, "permittivity_at_633_nm": {"ε1": 2.3, "ε2": 29}, "interband_ε2": {"0.5 eV": 8.8, "0.75 eV": 16, "1 eV": 28, "1.25 eV": 37, "1.5 eV": 44, "2 eV": 28, "3 eV": 18, "5 eV": 5.1}, "colour_CIELAB": {"L*": 81, "a*": 0, "b*": 1, "C*": 1}, "sunlight_absorbed_by_an_opaque_piece_percent": 42, "daylight_through_a_10_nm_film_percent": 16, "width_of_hyperbolic_range_eV": 0.0, "absorption_of_a_small_sphere_in_water_um2_per_um3": {"400 to 700 nm": 11, "700 to 1350 nm": 2.9}, "mean_interband_ε2_from_800_to_2500_nm": 28}, "ground_state": {"method": "r²SCAN", "program": "dft", "energy_above_hull_meV_per_atom": 81, "magnetic_order": "none"}, "notes_on_the_results": {"notes": ["The free electrons' plasma energy is 3.47 eV (3.6 along a, 3.5 along b and 3.4 along c). The mean ε₁ first rises through zero at 0.53 eV, but with an ε₂ of 17 that is too damped to count as a plasmon. The lowest zero that is sharp, or has little loss, is the plasmon at 12.68 eV.", "Up to 8 eV, the mean ε₂ of the transitions between bands has a local peak of 45 at 1.4 eV. It is already over 1 at 0.3 eV, the lowest energy that is looked at, so no onset is given. A clear window, in which it stays under 1 just above the plasmon, is looked for only where the plasmon lies under 5 eV.", "At 633 nm, by axis, ε is 14 + 25i along a, −5.0 + 29i along b and −1.7 + 33i along c. Depending on the polarisation, it reflects 53% along a, 63% along b and 62% along c, a contrast of 10 points.", "The absorption of a small sphere of it in water has no strong, clear peak between 0.5 and 5 eV, but rises to 93 μm² per μm³ by 5 eV. The sphere's plasmon needs ε₁ near −3.5 and a small ε₂.", "From 5.64 eV to 7.30 eV, ε₁ is negative for one polarisation and positive for another, and that is the widest of several such stretches. But to count as hyperbolic it has to be larger in size than ε₂ in both, and no such range is 0.05 eV wide. Within that stretch it comes nearest at 7.08 eV, where ε is −0.71 + 5.5i along a, −1.1 + 3.3i along b and 1.4 + 4.7i along c."]}, "run_times": {"this_property": ["r²SCAN single point with independent-particle optics (4 atoms, 864 k-points, 432-point k-mesh for the optics, 65 bands, k·p interpolation between the k-points): 70 s on 4 vCPUs (Intel Xeon)."]}}